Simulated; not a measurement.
{"formula": "PrNdCu2O2S2", "space_group": "P4mm", "property": "relaxed structure and formation energy", "method": {"name": "r²SCAN", "program": "our DFT code", "known_error": "On compounds of trivalent lanthanides with 4f in the core in our tests, it missed measured volumes by 1.5% and five formation enthalpies by 0.1 eV per atom on average. Its competing phases and elements may have used any of our builds. Put on one zero, their energies agreed within 0.13 meV per atom in nine of ten, but about one magnetic run in fifty ended in another state."}, "notes": ["A learned potential took the relaxation's first steps, and DFT finished it. No distortion of lower symmetry was looked for, except any that an order of spins or orbitals brings, so the crystal may be unstable against one.", "The hull is built from a list of measured and predicted phases of these elements, in the same method. Most of those were relaxed by a learned potential and then loosely by DFT, which in a few left the potential's cell as it was.", "A label such as S1 counts that element's sites, in the structure's order.", "Our list of phases has no other structure of this formula, so none was compared.", "Pr and Nd are calculated as trivalent, with their 4f electrons held in the core, so those moments and levels are left out. Their PAW files are pslibrary's, regenerated with an added f projector that was set by agreement with VASP.", "Holding 4f in the core leaves false steps in formation energy from one lanthanide to the next. In our tests against measurement, and relative to La₂O₃, the sesquioxides in plain r²SCAN are bound too weakly by 0.4 eV for each Pr, 0.25 for Nd and 0.1 for Sm, and too strongly by up to 0.1 for Tb to Er and 0.2 for Tm. Gd's and Lu's, with 4f in the valence, are 0.15 and 0.2 too weak on that scale. The steps are smaller in alloys. The energy above the hull mostly cancels these steps. A frozen 4f shell overstates the lanthanides' contraction. In our r²SCAN tests against measured cells, insulators' volumes were typically 2% too large with Pr or Nd and 1 to 2% too small with Dy to Tm, against 0.5% too large with Y, La or Lu. Pr's filled 4f level can really lie above the anions' bands, and narrow the gap greatly. Pr₂O₃'s measured optical gap is 3.9 eV (quoted by Boust et al., arXiv:2110.00400), while in our test HSE06 gave 5.3 with Pr's 4f shell frozen.", "r²SCAN puts Cu's and Ag's filled d levels too high, so such a compound's gap is typically 0.6 to 1.1 eV too narrow, and can close."], "values": {"formation_energy_eV_per_atom": -2.171, "energy_above_hull_meV_per_atom": 8, "band_gap_eV": 2.1, "gap_is_direct": true, "least_direct_gap_eV": 2.1, "density_g_per_cm3": 6.41, "volume_Å3_per_atom": 16.46, "magnetic_order_without_4f_moments": "none", "dimensions_of_bonding": 3, "is_polar": true, "nearest_neighbours_Å": {"Nd–O": 2.32, "Pr–O": 2.34, "Cu–S": 2.4}, "neighbours": {"Pr": "4 O at 2.34 Å and 4 S at 3.22 Å", "Nd": "4 O at 2.32 Å and 4 S at 3.23 Å", "Cu": "4 S (2 at 2.40 and 2 at 2.41 Å) and 4 Cu at 2.79 Å [CuS₄ tetrahedron]", "O": "2 Nd at 2.32 Å and 2 Pr at 2.34 Å", "S1": "4 Cu at 2.40 Å and 4 Nd at 3.23 Å", "S2": "4 Cu at 2.41 Å and 4 Pr at 3.22 Å"}, "shortest_distances_of_other_pairs_Å": {"Nd–Cu": 3.58, "Pr–Cu": 3.59, "Pr–Nd": 3.73, "Pr–Pr": 3.94, "Nd–Nd": 3.94}, "lowest_mixture_of_other_formulas": [{"formula": "Cu3S2", "space_group": "P-42_1m", "share_of_atoms": 0.312, "formation_energy_eV_per_atom": -0.267, "structure_is_by_analogy": true}, {"formula": "Nd2O2S", "space_group": "P-3m1", "share_of_atoms": 0.312, "formation_energy_eV_per_atom": -3.376, "structure_is_from": "the Materials Project"}, {"formula": "Pr2O2S", "space_group": "P-3m1", "share_of_atoms": 0.312, "formation_energy_eV_per_atom": -3.328, "structure_is_from": "the Materials Project"}, {"formula": "Cu", "share_of_atoms": 0.062}], "energy_above_that_mixture_meV_per_atom": 8}, "structure": {"cell": {"a": 3.943, "c": 8.472}, "sites": [["Pr", "1a", 0, 0, 0], ["Nd", "1b", 0.5, 0.5, 0.2931], ["Cu", "2c", 0.5, 0, 0.6457], ["O", "2c", 0.5, 0, 0.1491], ["S", "1a", 0, 0, 0.4846], ["S", "1b", 0.5, 0.5, 0.8092]], "relaxed_in": "r²SCAN", "before_relaxation": {"source": "a calculated one from the Open Quantum Materials Database", "space_group": "P4mm", "cell": {"a": 3.949, "c": 8.454}, "sites": [["Pr", "1a", 0, 0, 0], ["Nd", "1b", 0.5, 0.5, 0.2937], ["Cu", "2c", 0.5, 0, 0.6475], ["O", "2c", 0.5, 0, 0.1492], ["S", "1a", 0, 0, 0.4845], ["S", "1b", 0.5, 0.5, 0.8107]]}}, "notes_on_the_results": {"notes": ["Through its 4 O and 4 S, Pr shares faces with 4 Pr, edges with 4 Nd and 4 Cu, and corners with 4 Pr and 8 Cu. Through its 4 O and 4 S, Nd shares faces with 4 Nd, edges with 4 Pr and 4 Cu, and corners with 4 Nd and 8 Cu. Through its 4 S, Cu shares edges with 2 Pr, 2 Nd and 4 Cu, and corners with 4 Pr, 4 Nd and 4 Cu (Cu–S–Cu 110 to 111°).", "The formation energy is relative to double hcp Pr, double hcp Nd, fcc Cu, O₂ molecules and orthorhombic S₈.", "No moments survive from a start with parallel spins.", "The band gap is direct, at Γ."]}, "run_times": {"relaxation_and_ground_state": ["The learned potential PET-OMat, first guess at the structure, which DFT may not use (8 atoms): 7 s on 4 vCPUs (AMD EPYC).", "Our DFT code, r²SCAN single point, 2 runs (8 atoms): 16 s (294 k-points) and 18 s (64 k-points, spin-polarised) on 4 vCPUs (Intel Xeon).", "Our DFT code, r²SCAN relaxation (8 atoms, 64 k-points, 6 steps): 16 s on 4 vCPUs (Intel Xeon).", "Our DFT code, r²SCAN single point with band energies, 2 runs (8 atoms, 64 k-points): 11 s (bands at 3 k-points) and 17 s (bands at 63 k-points) on 4 vCPUs (Intel Xeon).", "Together these used 5.7 vCPU-minutes."]}}